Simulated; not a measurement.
{"material": "amorphous Sb₁₇Se₈₃", "nominal_atomic_percent": {"Sb": 17.0, "Se": 83.0}, "how_its_cells_were_made": "A learned potential (a NEP) cooled 6 melts of about 100 atoms (starting temperature 1200 K) at 0.7 K/ps, under 0.3 GPa, and another, PET-MAD, annealed them. VASP, in r²SCAN+rVV10 without spin, then relaxed each glass's atoms and volume at 0 K. The melts were cooled under a load, which was chosen to bring six trial glasses near their measured densities. So fast a quench leaves more disorder than a real glass has, and the composition may really crystallise or unmix.", "cell": "Number 5 of 6. One cell's values scatter about the glass's.", "atoms_in_the_cell": {"Sb": 18, "Se": 85}, "structure": {"method": "A learned potential's quench, last relaxed in r²SCAN+rVV10 by our DFT code.", "cubic_cell_side_angstrom": 14.591, "positions_angstrom": {"Sb": [[5.84, 12.0, 6.81], [4.99, 4.36, 0.72], [5.95, 0.03, 4.63], [7.72, 8.99, 10.01], [9.08, 13.55, 11.16], [12.01, 11.02, 11.66], [8.21, 0.24, 7.48], [13.4, 5.16, 8.72], [6.51, 3.76, 4.51], [13.48, 9.92, 4.8], [13.6, 8.86, 8.5], [9.87, 5.85, 9.83], [13.91, 6.83, 3.07], [5.96, 7.28, 6.64], [1.79, 9.3, 11.92], [11.32, 1.47, 9.25], [10.12, 8.11, 6.44], [11.31, 12.14, 7.8]], "Se": [[12.08, 8.64, 13.05], [13.5, 11.88, 3.05], [8.64, 12.49, 8.74], [5.53, 4.03, 12.02], [10.94, 7.79, 2.8], [6.91, 5.3, 2.38], [1.14, 13.58, 10.94], [12.23, 13.26, 10.05], [12.89, 0.71, 4.04], [1.18, 5.11, 2.15], [9.41, 11.08, 12.12], [2.34, 0.45, 7.35], [14.18, 3.25, 10.44], [12.4, 4.31, 4.29], [3.84, 2.81, 2.49], [2.27, 8.1, 4.87], [4.07, 12.6, 0.89], [14.01, 11.1, 7.08], [12.77, 12.61, 13.77], [2.87, 11.73, 7.93], [4.45, 8.01, 1.62], [6.68, 0.31, 2.06], [9.21, 13.78, 0.24], [3.46, 9.39, 8.21], [7.81, 9.26, 2.61], [1.73, 10.3, 4.42], [3.14, 12.57, 10.16], [3.45, 5.01, 3.34], [12.5, 9.49, 0.59], [1.79, 14.17, 3.83], [14.27, 2.72, 7.1], [5.55, 7.15, 12.75], [5.5, 9.76, 2.75], [9.37, 4.58, 1.66], [7.94, 13.0, 5.32], [6.28, 3.24, 8.65], [6.69, 3.03, 13.85], [6.09, 11.59, 12.46], [5.57, 14.34, 7.91], [2.24, 11.12, 1.11], [8.72, 2.39, 4.61], [3.15, 0.17, 0.71], [0.01, 0.39, 7.22], [8.53, 10.06, 0.53], [7.66, 5.23, 6.33], [9.52, 4.75, 12.16], [6.52, 13.76, 11.75], [11.01, 4.1, 8.17], [13.3, 5.23, 0.94], [2.54, 3.97, 8.94], [0.01, 3.65, 4.92], [7.54, 9.21, 6.18], [0.12, 0.7, 2.59], [2.25, 5.66, 12.45], [11.3, 14.32, 13.53], [7.78, 7.81, 12.4], [11.7, 13.31, 3.46], [12.82, 7.25, 6.5], [10.72, 10.3, 5.21], [1.14, 11.19, 13.62], [4.27, 4.23, 7.47], [2.8, 1.27, 5.17], [5.56, 10.33, 10.55], [0.02, 10.7, 10.63], [14.59, 8.62, 1.24], [1.87, 7.96, 7.24], [13.27, 3.75, 12.55], [0.38, 7.13, 12.47], [9.8, 11.9, 1.41], [11.1, 0.39, 6.92], [1.9, 1.1, 11.65], [11.21, 9.74, 9.23], [3.17, 5.88, 10.33], [12.25, 6.65, 10.5], [11.05, 2.98, 12.43], [10.2, 6.49, 0.82], [4.43, 8.82, 13.98], [8.87, 1.12, 2.56], [5.23, 2.26, 10.45], [6.15, 7.06, 9.21], [12.24, 3.45, 2.06], [9.77, 6.45, 4.4], [8.8, 1.66, 9.88], [3.73, 0.77, 13.09], [4.47, 12.5, 4.6]]}}, "density": {"method": "The volume that VASP's r²SCAN+rVV10 gave after the learned potential's quench.", "known_error": "It was about 4% under the measured density in 32 chalcogenide glasses and films.", "g_per_cm3": 4.76}, "thermal_conductivity": {"method": "Calculated by the harmonic theory of Allen and Feldman, in r²SCAN+rVV10 without spin, by our plane-wave PAW DFT code. That relaxed the cell's atoms again at its volume, to 0.003 eV/Å, and found its force constants by perturbation theory, at 300 eV and Γ. They were interpolated to 4×4×4 wavevectors. The long-ranged forces of the Born charges are left out in this cell, where the filled and empty levels at that k-point, which may be a defect's, lie within 0.5 eV, and the levels there are smeared by 0.05 eV. A mode's diffusivity sums its couplings to the others by the heat flux, and we gave that sum's delta function a Gaussian's standard deviation of 0.33 meV, which is four spacings of the lower half of the modes. The modes have Bose–Einstein statistics, and the structure is frozen at every temperature. Anharmonicity, the long free paths of sound waves, any electrons' heat and a film's interfaces are left out.", "known_error": "It usually reads low, and it failed its check on changes. For about 35 chalcogenide glasses and films at room temperature, it gave a median of about 0.75 of the measured value, and 0.6 to 1.15 for eight in ten. Most bulk selenides read about 0.7, as did Ge₂Sb₂Te₅, the best-measured film, while one laboratory's films and two Te-rich glasses mostly read high. It followed the changes among bulk Ge–Ga–Se glasses, but among like tellurides it did worse than assuming none. Other temperatures are unchecked, and many such glasses soften or crystallise below 600 K.", "cautions": ["Some of these results are doubtful; see the notes after them."], "at_300_k_w_per_m_k": 0.139, "along_x_y_and_z_at_300_k_w_per_m_k": [0.148, 0.139, 0.13], "by_temperature_w_per_m_k": {"100 K": 0.129, "150 K": 0.135, "200 K": 0.137, "250 K": 0.138, "300 K": 0.139, "400 K": 0.14, "500 K": 0.14, "600 K": 0.14}, "notes_on_the_results": {"cautions": ["In this cell, some interpolated modes away from Γ are imaginary, and are left out."]}}, "run_times": ["r²SCAN+rVV10 relaxation, perturbation theory and Allen–Feldman sums in our DFT code (103 atoms): 1,187 s on 16 vCPUs (AMD EPYC)."]}